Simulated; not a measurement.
{"formula": "SrCa2YPd", "space_group": "P4/mmm", "property": "electric field gradients and quadrupole couplings", "method": {"name": "r²SCAN", "program": "our DFT code", "known_error": "In our tests on 74 crystals, 83 quadrupole couplings of various elements lay typically 10% from the measured ones, and within 25% four times in five, though small ones can be far off."}, "notes": ["The gradients are for atoms at rest. Vzz is the tensor's principal value of largest size. A coupling is the size of eQVzz/h, for the isotope's tabulated quadrupole moment Q (Stone, IAEA, INDC(NDS)-0833, 2021).", "The gradient at Pd is what is left of large parts that cancel. In our repeats of gradients over 0.3 × 10²¹ V/m² that passed our other checks, our DFT code's and VASP's sizes differed by over a quarter at 3 of 36 sites of Pd and 12 of 55 of Pt."], "caution": "Some of these results are doubtful; see the notes after them.", "structure": {"cell": {"a": 5.786, "c": 5.482}, "sites": [["Sr", "1a", 0, 0, 0], ["Ca", "2e", 0, 0.5, 0.5], ["Y", "1c", 0.5, 0.5, 0], ["Pd", "1d", 0.5, 0.5, 0.5]], "relaxed_in": "r²SCAN", "starting_structure": "a calculated one from the Alexandria database"}, "values": {"sites": {"Sr": {"Vzz_1e21_V_per_m2": 1.7, "asymmetry": 0.0, "isotope": "87Sr", "quadrupole_coupling_size_MHz": 12.5, "highest_NQR_line_MHz": 2.08}, "Ca": {"Vzz_1e21_V_per_m2": -4.79, "asymmetry": 0.09, "Vzz_axis": "at right angles to c (towards a neighbouring Pd)", "isotope": "43Ca", "quadrupole_coupling_size_MHz": 4.72, "highest_NQR_line_MHz": 1.01}, "Y": {"Vzz_1e21_V_per_m2": -8.67, "asymmetry": 0.0}, "Pd": {"Vzz_1e21_V_per_m2": 13.5, "asymmetry": 0.0, "isotope": "105Pd", "quadrupole_coupling_size_MHz": 216, "highest_NQR_line_MHz": 64.8}}}, "ground_state": {"method": "r²SCAN", "program": "our DFT code", "energy_above_hull_meV_per_atom": 97, "magnetic_order": "none"}, "notes_on_the_results": {"notes": ["Among the atoms of Ca, Vzz lies along 2 different directions.", "At Sr, Y and Pd, a coarser mesh of k-points may change the gradient by up to a quarter, or by 0.04 × 10²¹ V/m² where it is small."]}, "run_times": {"this_property": ["Our DFT code, r²SCAN single point with electric field gradients, 2 runs (5 atoms): 19 s (1,008 k-points) and 22 s (2,178 k-points) on 4 vCPUs (AMD EPYC)."]}}